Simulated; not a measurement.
{"formula": "LaYNBr3", "space_group": "C2/m", "property": "relaxed structure and formation energy", "method": {"name": "r²SCAN+rVV10", "program": "dft", "known_error": "On layered crystals in our tests, it missed measured formation enthalpies by 0.08 eV per atom and volumes by 1.9% on average. Its competing phases and elements may have used any of our builds. Put on one zero, their energies agreed within 0.13 meV per atom in nine of ten, but about one magnetic run in fifty ended in another state."}, "notes": ["The hull is built from a list of measured and predicted phases of these elements, in the same method. Most of those were relaxed by a learned potential and then loosely by DFT, which in a few left the potential's cell as it was.", "In our tests the cohesive energies of 22 transition metals missed by 0.4 eV per atom on average, and a compound carries its elements' errors in proportion.", "A label such as Br1 counts that element's sites, in the structure's order.", "Our list of phases has no other structure of this formula, so none was compared.", "The gap of a halide in r²SCAN+rVV10 is typically 25 to 35% too narrow, by our tests."], "structure": {"cell": {"a": 16.925, "b": 3.999, "c": 11.217, "beta": 119.67}, "sites": [["La", "4i", 0.1331, 0, 0.2874], ["Y", "4i", 0.4181, 0, 0.0424], ["N", "4i", 0.4303, 0, 0.8517], ["Br", "4i", 0.0585, 0, 0.7534], ["Br", "4i", 0.2222, 0, 0.1101], ["Br", "4i", 0.3429, 0, 0.4828]], "relaxed_in": "r²SCAN+rVV10", "before_relaxation": {"source": "a calculated one from the Open Quantum Materials Database", "space_group": "C2/m", "cell": {"a": 18.925, "b": 4.013, "c": 11.954, "beta": 124.42}, "sites": [["La", "4i", 0.1355, 0, 0.2849], ["Y", "4i", 0.4279, 0, 0.0393], ["N", "4i", 0.4285, 0, 0.8514], ["Br", "4i", 0.0411, 0, 0.7597], ["Br", "4i", 0.2079, 0, 0.1097], ["Br", "4i", 0.3335, 0, 0.489]]}}, "values": {"formation_energy_eV_per_atom": -2.17, "energy_above_hull_meV_per_atom": 42, "cohesive_energy_eV_per_atom": 5.14, "band_gap_eV": 2.14, "gap_is_direct": false, "least_direct_gap_eV": 2.77, "density_g_per_cm3": 4.85, "volume_Å3_per_atom": 27.49, "magnetic_order": "none", "dimensions_of_bonding": 2, "is_polar": false, "nearest_neighbours_Å": {"Y–N": 2.23, "La–N": 2.43, "Y–Br": 2.92, "La–Br": 3.03}, "neighbours": {"La": "2 N at 2.43 Å (110° apart) and 5 Br at 3.03 to 3.13 Å", "Y": "2 N at 2.23 and 2.25 Å (83° apart), 5 Br (4 at 2.92 and 1 at 3.75 Å) and 1 Y at 3.34 Å", "N": "2 Y at 2.23 and 2.25 Å and 2 La at 2.43 Å", "Br1": "2 Y at 2.92 Å and 1 La at 3.04 Å", "Br2": "3 Y (2 at 2.92 and 1 at 3.75 Å) and 1 La at 3.03 Å", "Br3": "3 La (1 at 3.12 and 2 at 3.13 Å)"}, "shortest_distances_of_other_pairs_Å": {"La–Y": 3.86, "La–La": 4.0}, "lowest_mixture_of_other_formulas": [{"formula": "LaBr3", "space_group": "P6_3/m", "share_of_atoms": 0.667, "formation_energy_eV_per_atom": -2.301, "structure_is_from": "the Materials Project"}, {"formula": "YN", "space_group": "Fm-3m", "share_of_atoms": 0.333, "formation_energy_eV_per_atom": -2.035, "structure_is_from": "the Materials Project"}], "energy_above_that_mixture_meV_per_atom": 42}, "notes_on_the_results": {"notes": ["DFT reaches this structure both by itself and after a learned potential has taken the relaxation's first steps. No distortion of lower symmetry was looked for, except any that an order of spins or orbitals brings, so the crystal may be unstable against one.", "Through its 2 N and 5 Br, La shares edges with 4 La and 4 Y, and a corner with 1 Y. Through its 2 N and 5 Br, Y shares edges with 4 La and 5 Y, and a corner with 1 La.", "The strongest bonds, judged by their lengths, form layers, and the shortest contact between those is Br–Br at 3.64 Å.", "The formation energy is relative to double hcp La, hcp Y (ferromagnetic in r²SCAN+rVV10, unlike the real metal; the moments lower that metal by about 40 meV per Y atom), N₂ molecules and solid Br₂.", "No moments survive from a start with parallel spins.", "The band gap is indirect, from the zone-boundary point k = (0.5, 0.5, 0) to the zone-boundary point k = (1, 0, 0). The least direct gap lies at the zone-boundary point k = (1, 0, −0.5). Here k is in the reciprocal axes of the conventional cell."]}, "run_times": {"relaxation_and_ground_state": ["The learned potential PET-MAD, first guess at the structure, which DFT may not use (12 atoms): 22 s on 4 vCPUs (AMD EPYC).", "r²SCAN+rVV10 single point, 2 runs (12 atoms, spin-polarised): 21 s (36 k-points) and 21 s (24 k-points) on 4 vCPUs (Intel Xeon).", "r²SCAN+rVV10 relaxation, 4 runs (12 atoms): from 5 s (24 k-points, 7 steps) to 15 s (120 k-points, 2 steps) on 16 vCPUs, summing to 34 s.", "r²SCAN+rVV10 single point with band energies (12 atoms, 36 k-points, bands at 61 k-points): 24 s on 16 vCPUs (Intel Xeon).", "r²SCAN+rVV10 single point with band energies (12 atoms, 36 k-points, bands at 18 k-points): 15 s on 4 vCPUs (Intel Xeon).", "Together these used 21 vCPU-minutes."]}}